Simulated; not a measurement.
{"material": "amorphous SiO₂/largely crystalline HfO₂ with an oxide layer of 50% Po and 50% Ti", "family": "dipole layers between amorphous silica and largely crystalline hafnia", "design": {"dopant": "Po", "codopant": "Ti", "share": 50}, "added_cations_1e14_per_cm2": {"Po": 3.63, "Ti": 3.63}, "method": "Learned potentials made this structure. NEP89 quenched the two films, and PET-MAD relaxed them, and then, with every mass set to 25 u, melted the middle of the stack at 5000 K, held it at 3200 K for 4.5 ps, cooled it to 1400 K in 9 ps and then to 100 K, and relaxed it. r²SCAN at 500 eV (PAW, Γ point, dipole correction) then relaxed it for up to 12 steps, towards 0.12 eV/Å. Atoms tagged 0 stayed where the potentials put them, and those tagged 2 moved as one body. The undoped stacks' and crystalline oxides' values were calculated beforehand in the DFT code, with the same PAW files. A threshold shift is the vacuum step of a blank, which is the same stack with a layer of HfO₂, less this stack's.", "check_against_measurements": "This method missed its check: for six elements, differences between mean shifts were 0.32 V off, where 0.25 was allowed and predicting no change gives 0.44. That supports a large change's direction, and not its size. The other quantities are unchecked. No measured shift was compared for Po. Measured with Ti alone, in other stacks: about +0.25 V for 1 nm of its oxide (Maeng et al., Applied Physics Letters 96, 082905, 2010).", "limits": "There is no silicon channel, gate metal or fixed charge, and the layer was put at the interface by hand. The potentials have no explicit long-range electrostatics. PET-MAD's energies favour large dipoles more than r²SCAN's do, so it probably exaggerates differences between layers. The slab's free faces can set its gap. The melt's height is fixed by an assumed volume for each oxide, which the added thickness mostly repeats.", "note": "This is one small glass. Its step scatters from glass to glass by 0.6 to 1.2 V, depending on the layer, so only the mean of many is a prediction. A state's shares are as the DFT code divides it among the atoms, and another division would give other shares.", "zero_of_the_shifts": "The blank only adds HfO₂ to HfO₂, which should shift nothing, yet its vacuum step lies 0.26 ± 0.05 V from that of the stack with no layer, for an unknown cause. So the zero of these shifts is unsure by about that much, and those from the blank were mostly more negative than the measured ones.", "threshold_shift_of_all_cells_V": {"mean": -0.823, "standard_error": 0.069, "cells": 125, "mean_from_the_stack_with_no_layer": -0.55}, "r2SCAN": {"vacuum_step_hafnia_less_silica_eV": -1.145, "slab_gap_eV": 2.859, "highest_filled_state_shares": {"O": 0.95, "Si": 0.0, "Hf": 0.04, "Ti": 0.0, "Po": 0.0}, "lowest_empty_state_shares": {"O": 0.35, "Si": 0.02, "Hf": 0.02, "Ti": 0.31, "Po": 0.3}, "threshold_shift_V": 0.054, "largest_force_left_eV_per_angstrom": 0.172, "dopants": {"Po": {"effective_coordination_number": 3.78, "oxygen_bond_angstrom": 2.087, "share_of_its_oxygens_on_Si": 0.5, "share_of_its_oxygens_on_Hf": 0.31}, "Ti": {"effective_coordination_number": 4.57, "oxygen_bond_angstrom": 1.88, "share_of_its_oxygens_on_Si": 0.16, "share_of_its_oxygens_on_Hf": 0.63}}, "Si_O_Si_bridges": 42, "oxygens_on_one_Si": 13, "O_O_bonds": 0}, "structure_from_the_learned_potentials": {"cell_angstrom": [10.5, 10.5, 29.0], "elements": "O O O Si O O Si Si O O O O O O Si O O Si Si O O O Si O O Si Si Si Si O O O Si Si O O O O O O O O O Si O Si O O O O O O Si Si Si O Si O Si O Si O O Si O Si Si O O O O O O O Hf Hf O O O Hf O O O Hf O Hf Hf O O O O Hf O Hf O O Hf O Hf O Hf O O Hf O Hf O O O O O O Hf O O O O Hf Hf Hf O O O O O Hf O Hf O O O Hf Hf Hf O O Hf O Hf O O O O O Ti O O O O Ti O O O Po Ti O Po O O O Po Ti O O Po O O O", "tags": "010101000100110001111001111100000010100001110011001100111000000011110011212111122111122221111111211112222122122221112211222111121211211221221121111111111111111111111111", "positions_angstrom": [[1.491, 1.993, 8.635], [9.915, 4.814, 9.563], [9.067, 2.102, 5.129], [5.911, 9.807, 10.712], [9.126, 8.83, 7.287], [0.378, 6.049, 11.536], [10.117, 4.784, 8.011], [3.852, 3.66, 6.298], [1.049, 8.034, 7.353], [5.054, 8.674, 9.972], [8.272, 7.332, 5.286], [5.706, 0.946, 7.856], [7.609, 2.136, 9.562], [0.329, 10.154, 8.703], [5.2, 6.271, 6.912], [8.322, 10.027, 5.091], [3.523, 3.583, 7.858], [1.139, 0.686, 9.626], [8.014, 8.849, 12.783], [2.938, 1.567, 12.6], [2.461, 0.009, 16.536], [2.605, 4.09, 5.386], [10.39, 8.672, 8.289], [2.347, 10.312, 10.381], [1.36, 4.673, 15.806], [9.372, 0.35, 14.638], [10.131, 8.324, 16.404], [0.378, 4.547, 10.846], [1.323, 4.971, 5.76], [8.034, 4.657, 5.483], [4.728, 7.453, 5.907], [4.507, 6.543, 8.36], [7.152, 0.854, 8.607], [3.943, 8.838, 6.202], [2.735, 7.738, 10.074], [4.949, 4.838, 6.208], [9.885, 3.558, 11.685], [9.481, 3.463, 7.307], [6.614, 1.457, 5.41], [8.233, 0.871, 7.388], [0.058, 4.29, 5.021], [7.121, 10.124, 9.659], [1.399, 4.142, 13.167], [3.963, 7.931, 9.026], [1.112, 4.947, 7.388], [1.286, 8.006, 5.741], [8.79, 10.228, 13.189], [3.694, 2.408, 10.136], [4.82, 10.1, 5.776], [6.773, 6.34, 7.174], [0.213, 1.203, 10.826], [10.103, 7.746, 9.572], [9.26, 3.594, 5.69], [5.319, 1.043, 6.266], [2.625, 3.099, 9.147], [6.63, 9.184, 12.019], [4.17, 1.924, 11.599], [9.29, 6.03, 7.371], [9.034, 8.709, 5.662], [0.013, 8.662, 5.013], [8.076, 6.075, 6.29], [2.578, 8.879, 5.352], [1.52, 6.485, 5.263], [8.101, 0.973, 5.765], [0.901, 8.564, 11.755], [2.401, 8.888, 11.212], [10.309, 7.536, 11.15], [3.388, 8.747, 12.504], [3.565, 8.89, 7.782], [4.25, 2.17, 5.87], [5.134, 0.614, 11.265], [10.49, 1.447, 14.265], [6.975, 5.383, 23.281], [0.856, 2.401, 17.317], [4.263, 5.62, 23.381], [4.711, 8.835, 19.667], [3.433, 8.062, 15.608], [6.611, 6.085, 16.158], [2.982, 5.745, 17.821], [4.379, 1.717, 23.42], [8.287, 0.268, 23.423], [7.62, 5.459, 18.421], [7.923, 3.874, 20.444], [9.265, 5.632, 19.686], [4.883, 4.022, 17.59], [7.044, 7.31, 22.595], [1.481, 3.576, 21.812], [5.341, 7.333, 23.814], [0.061, 3.5, 23.4], [1.8, 4.135, 10.148], [5.127, 0.938, 16.821], [5.086, 1.847, 18.844], [3.182, 1.33, 18.89], [1.461, 0.68, 18.133], [8.338, 1.26, 21.063], [0.242, 7.357, 20.136], [9.637, 9.09, 23.216], [2.761, 6.788, 20.288], [4.045, 5.124, 19.586], [10.054, 9.656, 15.475], [8.685, 2.22, 19.345], [8.103, 8.068, 23.987], [8.39, 6.193, 21.45], [9.253, 5.12, 22.975], [5.77, 1.967, 21.987], [9.771, 9.204, 19.728], [2.793, 2.127, 22.339], [4.973, 5.407, 21.566], [1.136, 10.164, 19.962], [2.409, 5.033, 22.818], [3.058, 0.009, 23.58], [8.562, 9.024, 21.506], [6.465, 3.889, 21.833], [0.18, 5.807, 18.101], [3.476, 9.512, 21.236], [8.923, 3.941, 16.474], [10.336, 6.78, 23.461], [4.252, 8.947, 23.05], [1.784, 2.412, 13.968], [6.933, 7.347, 17.857], [4.71, 3.667, 23.895], [5.571, 0.028, 23.541], [8.098, 3.307, 22.879], [5.774, 0.21, 19.857], [5.447, 6.959, 19.323], [6.968, 4.125, 17.047], [9.583, 0.505, 18.708], [9.464, 1.812, 22.757], [6.147, 3.403, 15.23], [0.285, 0.362, 23.368], [3.144, 8.743, 18.326], [3.505, 4.561, 16.156], [6.907, 0.127, 21.915], [1.693, 7.166, 18.58], [0.275, 8.768, 17.86], [2.956, 7.36, 23.276], [1.766, 0.231, 21.847], [0.803, 7.346, 15.895], [1.373, 6.838, 22.069], [5.878, 8.781, 21.647], [0.399, 1.878, 21.269], [0.094, 5.105, 21.371], [0.915, 8.806, 22.183], [8.368, 7.884, 19.087], [6.331, 3.854, 13.407], [5.019, 3.103, 12.337], [6.87, 5.587, 13.509], [5.615, 8.931, 17.711], [5.158, 9.622, 14.975], [3.955, 9.519, 16.682], [7.65, 2.777, 12.99], [8.921, 7.858, 11.9], [3.854, 5.713, 14.567], [6.011, 1.057, 15.02], [0.049, 4.053, 17.232], [8.02, 0.816, 15.48], [8.786, 1.888, 11.34], [7.092, 2.394, 18.141], [2.501, 4.082, 20.167], [9.942, 3.713, 19.024], [4.562, 7.731, 13.994], [7.906, 6.474, 14.809], [8.655, 7.614, 16.431], [5.228, 3.454, 20.029], [1.059, 5.995, 14.231], [3.181, 2.814, 15.278], [7.518, 8.12, 14.12], [9.533, 5.838, 14.318]]}, "structure_after_r2SCAN": {"cell_angstrom": [10.5, 10.5, 29.0], "elements": "O O O Si O O Si Si O O O O O O Si O O Si Si O O O Si O O Si Si Si Si O O O Si Si O O O O O O O O O Si O Si O O O O O O Si Si Si O Si O Si O Si O O Si O Si Si O O O O O O O Hf Hf O O O Hf O O O Hf O Hf Hf O O O O Hf O Hf O O Hf O Hf O Hf O O Hf O Hf O O O O O O Hf O O O O Hf Hf Hf O O O O O Hf O Hf O O O Hf Hf Hf O O Hf O Hf O O O O O Ti O O O O Ti O O O Po Ti O Po O O O Po Ti O O Po O O O", "tags": "010101000100110001111001111100000010100001110011001100111000000011110011212111122111122221111111211112222122122221112211222111121211211221221121111111111111111111111111", "positions_angstrom": [[1.491, 1.993, 8.635], [10.076, 4.727, 9.57], [9.067, 2.102, 5.129], [5.876, 9.774, 10.676], [9.126, 8.83, 7.287], [0.411, 6.014, 11.472], [10.117, 4.784, 8.011], [3.852, 3.66, 6.298], [1.049, 8.034, 7.353], [4.992, 8.654, 9.964], [8.272, 7.332, 5.286], [5.706, 0.946, 7.856], [7.582, 2.113, 9.568], [0.265, 10.148, 8.793], [5.2, 6.271, 6.912], [8.322, 10.027, 5.091], [3.523, 3.583, 7.858], [1.15, 0.7, 9.639], [7.979, 8.705, 12.658], [2.858, 1.534, 12.512], [2.532, -0.236, 16.223], [2.605, 4.09, 5.386], [10.39, 8.672, 8.289], [2.339, 10.265, 10.363], [1.489, 4.394, 15.213], [9.347, 0.237, 14.439], [10.254, 8.139, 16.052], [0.462, 4.387, 10.974], [1.323, 4.971, 5.76], [8.034, 4.657, 5.483], [4.728, 7.453, 5.907], [4.507, 6.543, 8.36], [7.152, 0.854, 8.607], [3.943, 8.838, 6.202], [2.663, 7.692, 10.006], [4.949, 4.838, 6.208], [9.586, 3.596, 11.586], [9.481, 3.463, 7.307], [6.614, 1.457, 5.41], [8.233, 0.871, 7.388], [0.058, 4.29, 5.021], [7.096, 10.104, 9.643], [1.262, 3.991, 12.615], [3.92, 7.908, 9.007], [1.112, 4.947, 7.388], [1.286, 8.006, 5.741], [8.784, 10.07, 13.013], [3.706, 2.256, 10.022], [4.82, 10.1, 5.776], [6.773, 6.34, 7.174], [0.299, 1.316, 10.846], [10.089, 7.676, 9.5], [9.26, 3.594, 5.69], [5.319, 1.043, 6.266], [2.636, 3.074, 9.124], [6.576, 9.066, 11.951], [4.103, 1.853, 11.521], [9.29, 6.03, 7.371], [9.034, 8.709, 5.662], [0.013, 8.662, 5.013], [8.076, 6.075, 6.29], [2.578, 8.879, 5.352], [1.52, 6.485, 5.263], [8.101, 0.973, 5.765], [0.829, 8.525, 11.692], [2.341, 8.827, 11.158], [10.283, 7.453, 11.063], [3.316, 8.576, 12.441], [3.565, 8.89, 7.782], [4.25, 2.17, 5.87], [5.116, 0.552, 11.31], [10.437, 1.358, 14.027], [7.178, 5.094, 22.886], [1.027, 2.224, 16.669], [4.466, 5.331, 22.986], [4.876, 8.607, 19.303], [3.641, 7.789, 15.35], [6.697, 5.908, 15.849], [3.089, 5.507, 17.374], [4.582, 1.428, 23.025], [8.49, -0.021, 23.028], [7.845, 5.383, 18.113], [8.192, 3.589, 20.038], [9.518, 5.238, 19.33], [5.048, 3.911, 17.326], [7.247, 7.021, 22.2], [1.684, 3.287, 21.417], [5.544, 7.044, 23.419], [0.263, 3.211, 23.005], [1.888, 4.083, 10.151], [5.183, 0.771, 16.547], [5.236, 1.599, 18.513], [3.308, 1.18, 18.555], [1.589, 0.565, 17.768], [8.555, 0.928, 20.625], [0.289, 7.076, 19.694], [9.84, 8.801, 22.821], [2.866, 6.5, 19.903], [4.222, 4.862, 19.194], [10.031, 9.551, 15.284], [8.853, 1.931, 18.93], [8.306, 7.779, 23.592], [8.593, 5.904, 21.055], [9.456, 4.831, 22.58], [5.973, 1.678, 21.592], [9.952, 8.994, 19.348], [2.996, 1.838, 21.944], [5.176, 5.118, 21.171], [1.342, 9.931, 19.554], [2.612, 4.744, 22.423], [3.26, -0.28, 23.185], [8.765, 8.735, 21.111], [6.668, 3.6, 21.438], [0.353, 5.529, 17.643], [3.654, 9.224, 20.849], [8.996, 3.871, 16.008], [10.539, 6.491, 23.066], [4.455, 8.658, 22.655], [1.704, 2.423, 13.863], [7.064, 7.236, 17.496], [4.913, 3.378, 23.5], [5.774, -0.261, 23.146], [8.301, 3.018, 22.484], [5.906, -0.031, 19.49], [5.58, 6.737, 18.915], [7.115, 4.005, 16.79], [9.914, 0.367, 18.236], [9.667, 1.523, 22.362], [6.054, 3.381, 15.009], [0.488, 0.073, 22.973], [3.288, 8.48, 17.992], [3.782, 4.392, 15.754], [7.11, -0.162, 21.52], [1.853, 6.922, 18.198], [0.424, 8.459, 17.506], [3.159, 7.071, 22.881], [1.969, -0.058, 21.452], [0.946, 7.279, 15.382], [1.575, 6.548, 21.674], [6.08, 8.492, 21.252], [0.584, 1.613, 20.866], [0.311, 4.808, 20.972], [1.117, 8.517, 21.788], [8.301, 8.267, 18.561], [6.304, 3.766, 13.191], [4.922, 3.088, 12.194], [7.004, 5.424, 13.202], [5.705, 8.758, 17.313], [5.173, 9.55, 14.606], [4.057, 9.308, 16.355], [7.474, 2.475, 12.89], [8.855, 7.722, 11.751], [3.972, 5.561, 14.119], [5.984, 0.971, 14.734], [0.17, 3.856, 16.735], [7.974, 0.706, 15.223], [8.796, 1.829, 11.282], [7.247, 2.197, 17.758], [2.692, 3.809, 19.753], [10.146, 3.383, 18.523], [4.695, 7.588, 13.685], [8.051, 6.257, 14.535], [8.846, 7.312, 16.095], [5.461, 3.218, 19.662], [1.19, 5.909, 13.821], [3.337, 2.652, 14.973], [7.498, 7.933, 13.98], [9.684, 5.782, 13.902]]}, "run_times": ["melt and quench of 2 cells with the learned potential PET-MAD, 64 runs (168 atoms): 2,137 to 4,847 s each on 4 vCPUs (AMD EPYC, Intel Xeon).", "r²SCAN relaxation, 127 runs (168 atoms): 443 to 2,405 s each on 16 vCPUs (AMD EPYC, Intel Xeon).", "HSE06 single point, 4 runs (168 atoms): 873 to 1,854 s each on 16 vCPUs (AMD EPYC, Intel Xeon)."]}